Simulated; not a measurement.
{"material": "amorphous Sb₄₉Ge₁₃Se₃₈", "family": "selector and phase-change alloys", "design": {"base": "Sb", "second": "Ge", "second_percent": 13, "third": "Se", "third_percent": 38, "fourth": null, "fourth_percent": 0}, "nominal_atomic_percent": {"Ge": 13.0, "Sb": 49.0, "Se": 38.0}, "method": "A learned potential (a NEP) cooled 6 melts of about 100 atoms (starting temperature 1200 K) at 0.7 K/ps, under 0.3 GPa, and another, PET-MAD, annealed them. r²SCAN+rVV10 then relaxed each glass's atoms and volume at 0 K. The melts were cooled under a load, which was chosen to bring six trial glasses near their measured densities. So fast a quench leaves more disorder than a real glass has, and the composition may really crystallise or unmix. The cells were relaxed in r²SCAN+rVV10 at one k-point, without spin, first by VASP and then more tightly by our DFT code, which moved a cell's atoms by up to 1.14 Å. The density, the neighbours, the spectrum and HSE06's levels are our DFT code's, of the cells as it left them. The moduli, the formation energy and any dielectric constant are VASP's, of the cells as VASP had left them. A cell counts as relaxed if no force is over 0.15 eV/Å. A learned potential proposes how the ions follow a strain or a field, and directions in which it slides are pinned. That can leave one cell's modulus a fifth too high. The moduli are Voigt's averages, an upper bound. Neighbours are counted within 0.4 Å of the sum of their covalent radii but not across four-membered rings, and their means are over the atoms. The mean bond length averages each kind of bond's median. The formation energy is from the elements' crystals and molecules, whose runs had their own cutoff and k-meshes, with no correction. The electrons' responses are plain r²SCAN's. The spectrum is our DFT code's, of independent electrons on a 2×2×2 mesh, with the empty bands raised by HSE06's shift. Tauc's line is fitted where α is 100,000 to 400,000 per cm. The index is at 1550 nm, from that spectrum alone. The index leaves out the defects' absorption, below the Tauc gap or under 0.25 eV in r²SCAN. A nearly gapless cell's index can be a fifth from the others'. In plain r²SCAN the mean gap of the cells is 0.49 eV at Γ, but 0.18 eV on the spectrum's mesh, so a gap at Γ can overstate a cell's band gap.", "check_against_measurements": {"summary": "Against measurements on chalcogenide films and glasses, this method's mean error, and its root-mean-square error in a change, were: density 3% low and 4% (32 cases, and 1 with no value); Young's modulus 14% low and 20% (32 cases); index 7% high and 11% (18 cases); dielectric constant κ 4% high and 24% (8 cases, and 2 with no value); Tauc gap 22% low and 29% (27 cases). Over amorphous materials of all sorts, they were 1% high and 2% for 50 bond lengths, and 1% high and 13% for 53 coordination numbers. Between like materials the Tauc gap did no better than predicting no change. There were too few cases to judge dielectric constant κ. No formation energy or thermal conductivity was compared. The check didn't have our DFT code's relaxation, spectra and levels, so the errors with those are untested.", "properties": {"density": {"bar": "met", "least_change_taken_as_resolved": "10%"}, "Young's modulus": {"bar": "missed, with an error in a change of 20%, against a bar of 13% and 44% for predicting no change", "least_change_taken_as_resolved": "22%"}, "refractive index": {"bar": "missed, with an error in a change of 11%, against a bar of 3.5% and 22% for predicting no change", "least_change_taken_as_resolved": "13%"}, "mean bond length": {"bar": "missed, with an error in a change of 2.7% among films, against a bar of 2% and 22% for predicting no change", "least_change_taken_as_resolved": "4%"}, "mean coordination number": {"bar": "missed, with an error in a change of 13% (15% among films), against a bar of 10% and 69% for predicting no change", "least_change_taken_as_resolved": "17%"}}, "failed": {"Tauc gap, between like materials": "an error in a change of 29%, against a bar of 9% and 24% for predicting no change"}}, "density_g_per_cm3": {"mean": 5.426, "standard_error": 0.033, "cells": 6}, "youngs_modulus_gpa": null, "refractive_index": {"mean": 4.294, "standard_error": 0.129, "cells": 6}, "tauc_gap_ev": {"mean": 0.537, "standard_error": 0.029, "cells": 6}, "mean_coordination": {"mean": 2.82, "standard_error": 0.016, "cells": 6}, "mean_bond_length_angstrom": {"mean": 2.673, "standard_error": 0.002, "cells": 6}, "formation_energy_ev_per_atom": {"mean": -0.055, "standard_error": 0.002, "cells": 6}, "reuss_lower_bound_on_youngs_modulus_gpa": null, "neighbours": {"Ge": {"Ge": {"number": 0.282, "median_distance_angstrom": 2.523}, "Sb": {"number": 1.128, "median_distance_angstrom": 2.694}, "Se": {"number": 2.423, "median_distance_angstrom": 2.397}}, "Sb": {"Ge": {"number": 0.299, "median_distance_angstrom": 2.694}, "Sb": {"number": 1.844, "median_distance_angstrom": 2.908}, "Se": {"number": 0.976, "median_distance_angstrom": 2.633}}, "Se": {"Ge": {"number": 0.829, "median_distance_angstrom": 2.397}, "Sb": {"number": 1.259, "median_distance_angstrom": 2.633}}}, "spectrum": {"note": "Near and below the gap it includes the defect states that so fast a quench leaves. There one cell's transition can dominate, and so coarse a mesh can exaggerate it. Points that those lowest transitions dominate are left out.", "photon_energy_ev": [1.0, 1.5, 2.0, 2.5, 3.0, 3.5], "epsilon_2": [7.034, 10.13, 13.322, 15.76, 16.021, 15.249]}, "each_cells_hse06_gap_between_levels_at_gamma_ev": [0.496, 0.69, 0.604, 0.582, 0.903, 0.711], "hse06_shift_of_the_spectrum_ev": 0.251, "each_cells_refractive_index": [4.397, 4.446, 4.217, 4.326, 3.688, 4.653], "notes_on_the_results": {"why_null": "Values of youngs_modulus_gpa and reuss_lower_bound_on_youngs_modulus_gpa that aren't known to be sound are left out.", "remarks": ["Cell 1 gave no response to a field. As VASP had left it, its ε∞ was very uneven or far too large, as a level in the gap can make it, and is left out.", "Cell 2 gave no response to a field. As VASP had left it, its electrons didn't converge along every axis, and its response is left out.", "Cell 3 gave no response to a field. As VASP had left it, its gap in r²SCAN is under 0.25 eV, which is too narrow for a finite field.", "Cell 4 gave no response to a field. As VASP had left it, its gap in r²SCAN is under 0.25 eV, which is too narrow for a finite field.", "HSE06's highest filled and lowest empty levels at Γ may be a defect's.", "HSE06's shift is how much further apart it puts the six levels on each side of the gap, on average, than r²SCAN does.", "Tauc's line is fitted to the cells' mean r²SCAN spectrum of independent electrons, raised by HSE06's shift, where α is 100,000 to 400,000 cm⁻¹.", "The cells that have a spectrum have a mean density of 5.426 g/cm³.", "These cells' mean spectrum absorbs at the index's wavelength (α is about 60,000 cm⁻¹), so that figure is the real part."]}, "run_times": ["melt and quench on a learned NEP in LAMMPS, and an anneal on PET-MAD-S 1.6, 6 runs (98 to 102 atoms): 952 to 1,111 s each on 4 vCPUs (AMD EPYC).", "r²SCAN+rVV10 relaxation in our DFT code, 6 runs (98 to 102 atoms): 73 to 332 s each on 8 vCPUs (AMD EPYC, Intel Xeon).", "r²SCAN optical spectrum and HSE06 levels in our DFT code, 6 runs (98 to 102 atoms): 115 to 218 s each on 16 vCPUs (AMD EPYC, Intel Xeon)."]}